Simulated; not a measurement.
{"formula": "La3Ni3Bi", "space_group": "P6_3/m", "property": "plasma frequency and Fermi velocity", "method": {"name": "r²SCAN", "program": "The DFT code and BoltzTraP2 26.3.1", "known_error": "In our tests on 28 metals, its plasma frequencies missed the measured ones by 13% in the median and were mostly too high, most of all in the magnets Fe and FeSn, at 1.7 and 2.6 times the measured."}, "notes": ["BoltzTraP2 interpolated the bands from 544 irreducible k-points. The sums over the Fermi surface are at 300 K, without spin–orbit coupling. The plasma frequency is Drude's, unscreened. All electrons are taken to have one mean free path λ, which isn't calculated. Correlations that make electrons heavier are left out."], "values": {"plasma_frequency_eV": 2.54, "rms_fermi_velocity_1e5_m_per_s": 3.51, "resistivity_times_mean_free_path_1e-16_ohm_m2": 28.1, "lowest_plasma_frequency_eV": 1.49, "highest_plasma_frequency_eV": 3.86, "resistivity_times_mean_free_path_along_best_axis_1e-16_ohm_m2": 12.6, "resistivity_times_mean_free_path_along_worst_axis_1e-16_ohm_m2": 72.0}, "structure": {"cell": {"a": 9.695, "c": 4.264}, "sites": [["La", "6h", 0.3699, 0.0624, 0.25], ["Ni", "6h", 0.0174, 0.865, 0.25], ["Bi", "2c", "1/3", "2/3", 0.25]], "relaxed_in": "r²SCAN", "starting_structure": "a calculated one from the Alexandria database"}, "ground_state": {"method": "r²SCAN", "program": "dft", "energy_above_hull_meV_per_atom": 14, "magnetic_order": "none"}, "notes_on_the_results": {"notes": ["The plasma frequency is 1.49 eV in the ab plane and 3.86 along c, with a root mean square of 2.54. On their own k-mesh, these sums have 0.50 states per eV and atom at the Fermi level.", "The resistivity times λ is 72.0 × 10⁻¹⁶ Ω m² in the ab plane and 12.6 along c, with a harmonic mean of 28.1."]}, "run_times": {"this_property": ["r²SCAN single point with band energies, 7 runs (14 atoms, 144 k-points): from 10 s (bands at 30 k-points) to 44 s (bands at 544 k-points) on 16 vCPUs (AMD EPYC), summing to 3.3 min.", "BoltzTraP2, band interpolation and Boltzmann transport, 4 runs (14 atoms, 8 bands): from 3 s (81 irreducible k-points) to 5 s (216 irreducible k-points) on 4 vCPUs (AMD EPYC), summing to 16 s.", "Together these used 54 vCPU-minutes."]}}